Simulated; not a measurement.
{"material": "amorphous Sr₀.₆B₀.₄O₀.₇₃N₀.₃₁ on GaSb", "family": "amorphous insulators on silicon, germanium and other cubic channels", "design": {"channel": "GaSb", "host": "Sr", "guest": "B", "share": 0.4, "nitrogen": 0.3}, "what": "one periodic stack of amorphous Sr₀.₆B₀.₄O₀.₇₃N₀.₃₁ and GaSb(001), with two interfaces", "formula": "Ga48Sr51B34N30O69Sb40", "method": "A stack is periodic, with two abrupt interfaces on GaSb(001), and has no native oxide, interlayer, hydrogen or fixed charge. Both of the channel's faces end in Ga. The insulator has just enough extra anions to take the electrons of the faces' cut bonds. The insulator was melted and quenched between the faces by the learned potential PET-MAD, with every mass set to 25 u, under restraints that keep the channel whole, its back bonds free of anions, the anions apart and the film unpolarised. Then r²SCAN relaxed it for up to about eight steps at one k-point, with the channel's inner planes held, and lined up the two sides by the potentials at their atoms. The insulator's edges are medians over 6 cells of the glass alone, which PET-MAD quenched and r²SCAN relaxed. They are from PBE0 with 1/ε∞ of exact exchange, in one snapshot of PET-MAD's zero-point and 300 K vibrations. The channel's edges are HSE06's at r²SCAN's lattice, with the valence edge raised as spin–orbit coupling raises r²SCAN's. The code is our DFT code, but for the channel's lattice and spin–orbit shift and the glass's ε∞, which are VASP's.", "check_against_measurements": {"summary": "This method failed its check, against internal photoemission from one group on 12 channels and photoemission from seven groups on silicon. Between channels, a change in the insulator's conduction edge over the channel's valence edge was 0.68 eV off (root mean square), where 0.5 was allowed and predicting no change gives 0.70. A change of insulator was 0.69 eV off for electrons, against 0.64, and 0.87 for holes, against 0.92. Without silica, both were about twice as far off as predicting no change. Against internal photoemission, the conduction edges of insulators other than silica lay 0.5 eV too low on silicon, on average, and 0.5 eV too high on germanium. Barriers for holes were 0.7 eV too high on average, and Al₂O₃'s and HfO₂'s on silicon 0.9 to 2.3 eV too high. Nine of the alloy channels weren't compared, SiGe among them. The channel's gap, which the barrier for electrons subtracts, is unchecked, as are the density, the permittivity and the bonds.", "properties": {}}, "caveats": ["The potential feels no long-range field, and it sets where the ions near the interface end up, and so the interface's dipole. Melting eight pairs again in r²SCAN moved their mean barriers by up to 0.7 eV, and the standard errors leave that out.", "A stack has a gap if r²SCAN gives it over 0.3 eV at its one k-point. The others are averaged in, and the mean is unsound if they are the majority.", "By our own rule, a cell is partly crystallised if its cations' strongest Bragg peak is over half a perfect crystal's. Glassy ones have 0.15 to 0.4 of it, and some lie between.", "The hybrid's gaps of these glasses can miss those of real films by about 2 eV either way. Silica's is 9.9 eV against a measured 8.9 (Afanas'ev and Stesmans, 2000)."], "this_stack": {"electron_barrier_ev": 1.335, "hole_barrier_ev": 3.042, "r2scan_gap_at_one_k_point_ev": 0.948}, "mean_of_all_stacks": {"electron_barrier_ev": 1.733, "hole_barrier_ev": 2.643, "percent_with_a_gap": 80.0}, "partly_crystallised": false, "strongest_bragg_peak_of_the_cations": 0.093, "mean_atom_of_the_channel_faces": {"bonds_to_insulator_anions": 1.812, "bonds_to_insulator_cations": 0.125, "bonds_along_the_face": 0.0, "share_with_under_four_bonds": 0.312}, "largest_force_left_ev_angstrom": 0.627, "quench_ps": 13.8, "structure_from_learned_potential": {"lattice_angstrom": [[12.272, 0.0, 0.0], [0.0, 12.272, 0.0], [0.0, 0.0, 38.886]], "sites_fractional": [["Ga", 0.0167, 0.0403, 0.3971], ["Ga", 0.2515, 0.181, 0.4068], ["Ga", 0.0508, 0.5314, 0.3899], ["Ga", 0.2555, 0.8122, 0.4014], ["Ga", 0.4825, 0.9806, 0.3935], ["Ga", 0.7712, 0.2734, 0.3941], ["Ga", 0.5345, 0.5404, 0.4025], ["Ga", 0.7093, 0.7472, 0.4081], ["Sb", 0.1409, 0.3614, 0.3596], ["Sb", 0.3743, 0.1203, 0.3542], ["Sb", 0.1174, 0.8891, 0.3556], ["Sb", 0.3681, 0.6353, 0.3626], ["Sb", 0.6272, 0.3907, 0.3577], ["Sb", 0.8778, 0.1356, 0.3536], ["Sb", 0.6282, 0.8698, 0.3562], ["Sb", 0.8755, 0.6339, 0.3621], ["Ga", 0.009, 0.2585, 0.3158], ["Ga", 0.2486, 0.0001, 0.3148], ["Ga", 0.9984, 0.7485, 0.3175], ["Ga", 0.2536, 0.5018, 0.3192], ["Ga", 0.5031, 0.2559, 0.3172], ["Ga", 0.7499, 0.9995, 0.3163], ["Ga", 0.4956, 0.7439, 0.3181], ["Ga", 0.7583, 0.5077, 0.3174], ["Sb", 0.125, 0.125, 0.2761], ["Sb", 0.375, 0.375, 0.2761], ["Sb", 0.125, 0.625, 0.2761], ["Sb", 0.375, 0.875, 0.2761], ["Sb", 0.625, 0.125, 0.2761], ["Sb", 0.875, 0.375, 0.2761], ["Sb", 0.625, 0.625, 0.2761], ["Sb", 0.875, 0.875, 0.2761], ["Ga", 0.0, 0.0, 0.2367], ["Ga", 0.25, 0.25, 0.2367], ["Ga", 0.0, 0.5, 0.2367], ["Ga", 0.25, 0.75, 0.2367], ["Ga", 0.5, 0.0, 0.2367], ["Ga", 0.75, 0.25, 0.2367], ["Ga", 0.5, 0.5, 0.2367], ["Ga", 0.75, 0.75, 0.2367], ["Sb", 0.125, 0.375, 0.1972], ["Sb", 0.375, 0.125, 0.1972], ["Sb", 0.125, 0.875, 0.1972], ["Sb", 0.375, 0.625, 0.1972], ["Sb", 0.625, 0.375, 0.1972], ["Sb", 0.875, 0.125, 0.1972], ["Sb", 0.625, 0.875, 0.1972], ["Sb", 0.875, 0.625, 0.1972], ["Ga", 0.0, 0.25, 0.1578], ["Ga", 0.25, 0.0, 0.1578], ["Ga", 0.0, 0.75, 0.1578], ["Ga", 0.25, 0.5, 0.1578], ["Ga", 0.5, 0.25, 0.1578], ["Ga", 0.75, 0.0, 0.1578], ["Ga", 0.5, 0.75, 0.1578], ["Ga", 0.75, 0.5, 0.1578], ["Sb", 0.125, 0.125, 0.1183], ["Sb", 0.375, 0.375, 0.1183], ["Sb", 0.125, 0.625, 0.1183], ["Sb", 0.375, 0.875, 0.1183], ["Sb", 0.625, 0.125, 0.1183], ["Sb", 0.875, 0.375, 0.1183], ["Sb", 0.625, 0.625, 0.1183], ["Sb", 0.875, 0.875, 0.1183], ["Ga", 0.9954, 0.0004, 0.0773], ["Ga", 0.2503, 0.2484, 0.0774], ["Ga", 0.0084, 0.4907, 0.0755], ["Ga", 0.2484, 0.75, 0.0772], ["Ga", 0.4927, 0.0039, 0.0793], ["Ga", 0.7494, 0.2536, 0.08], ["Ga", 0.4977, 0.5016, 0.0808], ["Ga", 0.7529, 0.7505, 0.0779], ["Sb", 0.1346, 0.366, 0.0333], ["Sb", 0.3472, 0.098, 0.0405], ["Sb", 0.1239, 0.8797, 0.0366], ["Sb", 0.3735, 0.6129, 0.0387], ["Sb", 0.6133, 0.3693, 0.0433], ["Sb", 0.8708, 0.1355, 0.0376], ["Sb", 0.62, 0.8786, 0.0395], ["Sb", 0.8683, 0.6151, 0.0379], ["Ga", 0.0138, 0.2205, 0.9907], ["Ga", 0.1882, 0.0042, 0.9811], ["Ga", 0.9913, 0.7515, 0.0023], ["Ga", 0.3239, 0.4518, 0.9914], ["Ga", 0.4706, 0.2369, 0.0108], ["Ga", 0.6823, 0.0689, 0.0116], ["Ga", 0.5206, 0.7205, 0.0034], ["Ga", 0.7119, 0.5086, 0.0021], ["O", 0.5336, 0.045, 0.7566], ["Sr", 0.1566, 0.702, 0.5137], ["O", 0.6616, 0.336, 0.5889], ["O", 0.5708, 0.7308, 0.5068], ["O", 0.4499, 0.6757, 0.8917], ["N", 0.1345, 0.1025, 0.4229], ["Sr", 0.772, 0.8236, 0.5093], ["O", 0.2786, 0.0613, 0.5235], ["Sr", 0.3634, 0.9319, 0.7205], ["N", 0.3848, 0.2303, 0.7186], ["Sr", 0.0908, 0.1258, 0.7326], ["N", 0.0743, 0.3049, 0.7744], ["Sr", 0.3677, 0.9204, 0.558], ["B", 0.888, 0.0484, 0.7781], ["B", 0.7373, 0.907, 0.8915], ["Sr", 0.7479, 0.0198, 0.43], ["O", 0.506, 0.1949, 0.6674], ["O", 0.2245, 0.5713, 0.8477], ["B", 0.7487, 0.6425, 0.8469], ["Sr", 0.9103, 0.4371, 0.7986], ["Sr", 0.2583, 0.1997, 0.9392], ["N", 0.2788, 0.3213, 0.5864], ["B", 0.2624, 0.9908, 0.6418], ["B", 0.0264, 0.7577, 0.9427], ["O", 0.7828, 0.8239, 0.4414], ["B", 0.1717, 0.3224, 0.7872], ["Sr", 0.6661, 0.1108, 0.8517], ["O", 0.7877, 0.7974, 0.7497], ["Sr", 0.5481, 0.2602, 0.4398], ["B", 0.3063, 0.4249, 0.5824], ["Sr", 0.6163, 0.6664, 0.9281], ["Sr", 0.2947, 0.7343, 0.9436], ["O", 0.0447, 0.5788, 0.6858], ["Sr", 0.7511, 0.9584, 0.7182], ["B", 0.699, 0.7876, 0.6456], ["B", 0.8619, 0.1446, 0.6807], ["N", 0.7841, 0.3004, 0.8517], ["Sr", 0.107, 0.8568, 0.5858], ["O", 0.9014, 0.4923, 0.7451], ["N", 0.9868, 0.3292, 0.612], ["O", 0.6252, 0.6214, 0.9877], ["Sr", 0.4492, 0.4432, 0.7412], ["B", 0.6649, 0.97, 0.5622], ["B", 0.4323, 0.5902, 0.8188], ["Sr", 0.5016, 0.6852, 0.5856], ["O", 0.1766, 0.8541, 0.7203], ["N", 0.5521, 0.1741, 0.5013], ["O", 0.3459, 0.9275, 0.6573], ["B", 0.2629, 0.6215, 0.5756], ["B", 0.6232, 0.4353, 0.6038], ["Sr", 0.6382, 0.5675, 0.479], ["O", 0.0603, 0.7742, 0.9102], ["N", 0.9698, 0.0186, 0.5962], ["Sr", 0.1441, 0.8792, 0.7794], ["B", 0.5724, 0.9898, 0.7825], ["Sr", 0.5188, 0.6479, 0.6816], ["O", 0.7978, 0.0908, 0.7677], ["O", 0.4205, 0.2357, 0.8976], ["Sr", 0.2972, 0.4335, 0.4374], ["O", 0.448, 0.5299, 0.8495], ["Sr", 0.5473, 0.3326, 0.9394], ["O", 0.5057, 0.4907, 0.9049], ["O", 0.151, 0.606, 0.5746], ["N", 0.6118, 0.9404, 0.8095], ["N", 0.2006, 0.7602, 0.4429], ["B", 0.49, 0.2334, 0.6996], ["N", 0.9751, 0.999, 0.7892], ["O", 0.1804, 0.7452, 0.8239], ["O", 0.5812, 0.1403, 0.985], ["O", 0.249, 0.9881, 0.6069], ["B", 0.4278, 0.132, 0.8839], ["B", 0.4663, 0.5696, 0.8842], ["O", 0.8589, 0.6399, 0.8376], ["O", 0.9837, 0.5516, 0.527], ["B", 0.4048, 0.8449, 0.6376], ["N", 0.9963, 0.2848, 0.8644], ["O", 0.3775, 0.8959, 0.4167], ["O", 0.1957, 0.0512, 0.6625], ["Sr", 0.3795, 0.3972, 0.6475], ["O", 0.3642, 0.6801, 0.8196], ["Sr", 0.6905, 0.3211, 0.6681], ["N", 0.9081, 0.2531, 0.6717], ["O", 0.7514, 0.1267, 0.675], ["B", 0.7235, 0.6045, 0.6112], ["O", 0.6535, 0.8524, 0.9033], ["B", 0.1895, 0.0034, 0.5128], ["O", 0.3423, 0.2376, 0.4392], ["B", 0.6964, 0.484, 0.7504], ["O", 0.4876, 0.5555, 0.7916], ["N", 0.6552, 0.5458, 0.7261], ["Sr", 0.393, 0.0528, 0.4709], ["Sr", 0.0505, 0.9173, 0.6743], ["N", 0.9742, 0.0051, 0.4445], ["B", 0.2861, 0.2493, 0.7072], ["N", 0.6756, 0.6914, 0.6333], ["O", 0.4795, 0.7767, 0.9617], ["Sr", 0.9983, 0.9777, 0.9164], ["O", 0.2177, 0.0608, 0.7764], ["Sr", 0.8604, 0.6413, 0.714], ["B", 0.0573, 0.362, 0.8861], ["O", 0.805, 0.611, 0.5103], ["O", 0.0684, 0.6764, 0.9642], ["Sr", 0.9858, 0.7954, 0.441], ["O", 0.2731, 0.535, 0.9561], ["Sr", 0.1342, 0.1568, 0.608], ["B", 0.2523, 0.6644, 0.8308], ["N", 0.7619, 0.2424, 0.4384], ["O", 0.4956, 0.4598, 0.4421], ["O", 0.5698, 0.2918, 0.7169], ["B", 0.642, 0.1169, 0.4978], ["Sr", 0.0753, 0.4015, 0.5542], ["O", 0.5498, 0.0562, 0.428], ["Sr", 0.6113, 0.4184, 0.8336], ["O", 0.7334, 0.0649, 0.4937], ["Sr", 0.0833, 0.1387, 0.8219], ["Sr", 0.6578, 0.2243, 0.7665], ["B", 0.2412, 0.0464, 0.8688], ["Sr", 0.4859, 0.9729, 0.9508], ["N", 0.7495, 0.4316, 0.9604], ["O", 0.5501, 0.2398, 0.8155], ["N", 0.3349, 0.0933, 0.8621], ["Sr", 0.8988, 0.1924, 0.4822], ["O", 0.0939, 0.773, 0.6398], ["N", 0.1299, 0.5654, 0.427], ["N", 0.6512, 0.54, 0.5895], ["O", 0.9585, 0.727, 0.5001], ["N", 0.6008, 0.8908, 0.5442], ["B", 0.8423, 0.3737, 0.9658], ["O", 0.2653, 0.3278, 0.803], ["B", 0.8777, 0.9801, 0.5825], ["N", 0.3374, 0.5311, 0.5841], ["N", 0.6058, 0.6542, 0.4248], ["Sr", 0.8145, 0.4719, 0.557], ["O", 0.6215, 0.0676, 0.5776], ["O", 0.3696, 0.5203, 0.6935], ["B", 0.0818, 0.0494, 0.4527], ["Sr", 0.5094, 0.2255, 0.5596], ["Sr", 0.2161, 0.6869, 0.6839], ["O", 0.7096, 0.5746, 0.8727], ["O", 0.4888, 0.7892, 0.7237], ["N", 0.3952, 0.3236, 0.9784], ["O", 0.1255, 0.0507, 0.4859], ["Sr", 0.8262, 0.4485, 0.8991], ["N", 0.2896, 0.9671, 0.949], ["O", 0.3867, 0.7395, 0.645], ["Sr", 0.6057, 0.7189, 0.7657], ["Sr", 0.0904, 0.4795, 0.9523], ["B", 0.5421, 0.8373, 0.5173], ["Sr", 0.0327, 0.4091, 0.7106], ["O", 0.9536, 0.8264, 0.9597], ["Sr", 0.8271, 0.1957, 0.5787], ["Sr", 0.8117, 0.8464, 0.811], ["O", 0.2673, 0.5977, 0.4711], ["O", 0.4503, 0.8818, 0.5013], ["N", 0.9388, 0.3278, 0.964], ["Sr", 0.0214, 0.5979, 0.6258], ["O", 0.6762, 0.7123, 0.8306], ["O", 0.1666, 0.9032, 0.5267], ["O", 0.4772, 0.8826, 0.6143], ["Sr", 0.0479, 0.6533, 0.8625], ["Sr", 0.3037, 0.3934, 0.8657], ["O", 0.0183, 0.4693, 0.8909], ["O", 0.9109, 0.2949, 0.5354], ["O", 0.5645, 0.4271, 0.6344], ["N", 0.0885, 0.1129, 0.9668], ["O", 0.19, 0.2738, 0.6981], ["B", 0.197, 0.6421, 0.4451], ["B", 0.8889, 0.2847, 0.8574], ["Sr", 0.3805, 0.1535, 0.795], ["O", 0.7106, 0.8791, 0.6608], ["N", 0.7839, 0.9548, 0.5666], ["Sr", 0.5948, 0.033, 0.6376], ["Sr", 0.421, 0.7413, 0.4577], ["O", 0.833, 0.5861, 0.6117], ["O", 0.3037, 0.7225, 0.5655], ["O", 0.7094, 0.4193, 0.7772], ["O", 0.9237, 0.0659, 0.6973], ["B", 0.9175, 0.6274, 0.5115], ["N", 0.8161, 0.9639, 0.8777], ["B", 0.9482, 0.2919, 0.6414], ["O", 0.1419, 0.016, 0.8703], ["O", 0.1538, 0.3348, 0.9017], ["O", 0.5136, 0.0636, 0.8902], ["Sr", 0.5184, 0.8274, 0.8548]]}, "structure_after_r2scan": {"lattice_angstrom": [[12.272, 0.0, 0.0], [0.0, 12.272, 0.0], [0.0, 0.0, 38.886]], "sites_fractional": [["Ga", 0.0119, 0.0424, 0.397], ["Ga", 0.2481, 0.187, 0.4044], ["Ga", 0.0515, 0.532, 0.3884], ["Ga", 0.2564, 0.8113, 0.4004], ["Ga", 0.4826, 0.98, 0.3932], ["Ga", 0.7641, 0.2693, 0.3906], ["Ga", 0.5347, 0.5403, 0.4005], ["Ga", 0.7145, 0.7436, 0.407], ["Sb", 0.1404, 0.3616, 0.3587], ["Sb", 0.3752, 0.1195, 0.3539], ["Sb", 0.1161, 0.8926, 0.3559], ["Sb", 0.3674, 0.637, 0.3619], ["Sb", 0.6245, 0.3918, 0.3557], ["Sb", 0.8761, 0.1335, 0.3524], ["Sb", 0.6284, 0.8694, 0.3564], ["Sb", 0.8759, 0.6336, 0.362], ["Ga", 0.0085, 0.2574, 0.3152], ["Ga", 0.249, 0.0009, 0.3145], ["Ga", 0.9993, 0.7506, 0.3176], ["Ga", 0.2543, 0.5025, 0.3185], ["Ga", 0.5018, 0.2545, 0.3166], ["Ga", 0.7483, 0.9978, 0.3159], ["Ga", 0.4964, 0.7448, 0.3177], ["Ga", 0.7587, 0.5081, 0.3168], ["Sb", 0.125, 0.125, 0.2761], ["Sb", 0.375, 0.375, 0.2761], ["Sb", 0.125, 0.625, 0.2761], ["Sb", 0.375, 0.875, 0.2761], ["Sb", 0.625, 0.125, 0.2761], ["Sb", 0.875, 0.375, 0.2761], ["Sb", 0.625, 0.625, 0.2761], ["Sb", 0.875, 0.875, 0.2761], ["Ga", 0.0, 0.0, 0.2367], ["Ga", 0.25, 0.25, 0.2367], ["Ga", 0.0, 0.5, 0.2367], ["Ga", 0.25, 0.75, 0.2367], ["Ga", 0.5, 0.0, 0.2367], ["Ga", 0.75, 0.25, 0.2367], ["Ga", 0.5, 0.5, 0.2367], ["Ga", 0.75, 0.75, 0.2367], ["Sb", 0.125, 0.375, 0.1972], ["Sb", 0.375, 0.125, 0.1972], ["Sb", 0.125, 0.875, 0.1972], ["Sb", 0.375, 0.625, 0.1972], ["Sb", 0.625, 0.375, 0.1972], ["Sb", 0.875, 0.125, 0.1972], ["Sb", 0.625, 0.875, 0.1972], ["Sb", 0.875, 0.625, 0.1972], ["Ga", 0.0, 0.25, 0.1578], ["Ga", 0.25, 0.0, 0.1578], ["Ga", 0.0, 0.75, 0.1578], ["Ga", 0.25, 0.5, 0.1578], ["Ga", 0.5, 0.25, 0.1578], ["Ga", 0.75, 0.0, 0.1578], ["Ga", 0.5, 0.75, 0.1578], ["Ga", 0.75, 0.5, 0.1578], ["Sb", 0.125, 0.125, 0.1183], ["Sb", 0.375, 0.375, 0.1183], ["Sb", 0.125, 0.625, 0.1183], ["Sb", 0.375, 0.875, 0.1183], ["Sb", 0.625, 0.125, 0.1183], ["Sb", 0.875, 0.375, 0.1183], ["Sb", 0.625, 0.625, 0.1183], ["Sb", 0.875, 0.875, 0.1183], ["Ga", 0.9938, 0.0019, 0.0775], ["Ga", 0.2493, 0.2492, 0.0775], ["Ga", 0.0078, 0.4919, 0.0753], ["Ga", 0.2487, 0.7495, 0.0772], ["Ga", 0.4934, 0.0019, 0.0791], ["Ga", 0.7498, 0.2533, 0.08], ["Ga", 0.4957, 0.5031, 0.0802], ["Ga", 0.7524, 0.7509, 0.0778], ["Sb", 0.1341, 0.3661, 0.0324], ["Sb", 0.3467, 0.0978, 0.0399], ["Sb", 0.1235, 0.8812, 0.0368], ["Sb", 0.3681, 0.6108, 0.0369], ["Sb", 0.6121, 0.3681, 0.0432], ["Sb", 0.872, 0.1373, 0.0367], ["Sb", 0.6188, 0.8771, 0.0379], ["Sb", 0.8665, 0.6149, 0.0368], ["Ga", 0.0142, 0.2197, 0.9897], ["Ga", 0.1884, 0.0025, 0.9817], ["Ga", 0.9932, 0.7514, 0.0024], ["Ga", 0.3224, 0.4506, 0.9889], ["Ga", 0.4705, 0.2382, 0.0101], ["Ga", 0.6825, 0.0693, 0.011], ["Ga", 0.517, 0.719, 0.0019], ["Ga", 0.7093, 0.5071, 0.002], ["O", 0.5323, 0.0506, 0.7598], ["Sr", 0.161, 0.6987, 0.5117], ["O", 0.6734, 0.3204, 0.576], ["O", 0.5663, 0.7163, 0.5049], ["O", 0.4744, 0.6722, 0.8866], ["N", 0.1259, 0.1165, 0.4212], ["Sr", 0.7703, 0.7987, 0.5052], ["O", 0.277, 0.0554, 0.5273], ["Sr", 0.3856, 0.951, 0.7185], ["N", 0.3963, 0.2288, 0.717], ["Sr", 0.1208, 0.0803, 0.723], ["N", 0.0601, 0.3422, 0.7776], ["Sr", 0.3845, 0.9237, 0.5608], ["B", 0.8978, 0.0423, 0.7693], ["B", 0.7638, 0.9001, 0.8903], ["Sr", 0.7424, 0.0205, 0.4328], ["O", 0.5237, 0.1463, 0.6739], ["O", 0.2198, 0.5642, 0.8488], ["B", 0.7702, 0.6401, 0.8402], ["Sr", 0.8953, 0.4521, 0.8008], ["Sr", 0.2616, 0.1983, 0.9393], ["N", 0.2867, 0.3216, 0.5782], ["B", 0.2533, 0.99, 0.6396], ["B", 0.0366, 0.7556, 0.943], ["O", 0.7827, 0.8223, 0.4417], ["B", 0.1559, 0.3418, 0.7923], ["Sr", 0.6713, 0.1098, 0.8522], ["O", 0.7919, 0.7962, 0.749], ["Sr", 0.5443, 0.2583, 0.4375], ["B", 0.3119, 0.4264, 0.5787], ["Sr", 0.6242, 0.6626, 0.9283], ["Sr", 0.2886, 0.7321, 0.945], ["O", 0.0379, 0.5664, 0.6879], ["Sr", 0.7077, 0.9385, 0.7194], ["B", 0.7235, 0.7682, 0.6422], ["B", 0.8722, 0.1482, 0.6744], ["N", 0.7944, 0.2894, 0.8415], ["Sr", 0.1149, 0.833, 0.5844], ["O", 0.8538, 0.4794, 0.7402], ["N", 0.0013, 0.3276, 0.6059], ["O", 0.6173, 0.6147, 0.9869], ["Sr", 0.499, 0.4452, 0.7381], ["B", 0.6402, 0.9585, 0.5633], ["B", 0.4282, 0.5859, 0.8162], ["Sr", 0.5186, 0.6795, 0.5802], ["O", 0.1841, 0.8766, 0.7208], ["N", 0.5476, 0.188, 0.5001], ["O", 0.3439, 0.9441, 0.6562], ["B", 0.2702, 0.6251, 0.5763], ["B", 0.6279, 0.4071, 0.5953], ["Sr", 0.6367, 0.5518, 0.4765], ["O", 0.0758, 0.7694, 0.9108], ["N", 0.9603, 0.992, 0.5961], ["Sr", 0.159, 0.8813, 0.7814], ["B", 0.5748, 0.9949, 0.7849], ["Sr", 0.5323, 0.6679, 0.6817], ["O", 0.8006, 0.0728, 0.7611], ["O", 0.4377, 0.2141, 0.9009], ["Sr", 0.2996, 0.4326, 0.4357], ["O", 0.4442, 0.5246, 0.847], ["Sr", 0.5512, 0.3317, 0.9397], ["O", 0.53, 0.4865, 0.8993], ["O", 0.1578, 0.6139, 0.5756], ["N", 0.6231, 0.9443, 0.8101], ["N", 0.2036, 0.756, 0.4417], ["B", 0.5052, 0.2113, 0.7014], ["N", 0.9899, 0.0042, 0.7811], ["O", 0.1686, 0.73, 0.8215], ["O", 0.5808, 0.1402, 0.9842], ["O", 0.2417, 0.9751, 0.6049], ["B", 0.4359, 0.1153, 0.8843], ["B", 0.4828, 0.5654, 0.8797], ["O", 0.8765, 0.6513, 0.8273], ["O", 0.9899, 0.548, 0.5266], ["B", 0.3991, 0.8473, 0.6426], ["N", 0.9963, 0.2687, 0.8653], ["O", 0.3769, 0.8951, 0.4157], ["O", 0.1772, 0.0495, 0.6572], ["Sr", 0.3846, 0.4118, 0.6446], ["O", 0.3505, 0.6663, 0.8148], ["Sr", 0.6919, 0.2983, 0.6632], ["N", 0.9041, 0.2634, 0.6645], ["O", 0.769, 0.1135, 0.6653], ["B", 0.7256, 0.5839, 0.6091], ["O", 0.6874, 0.8392, 0.9037], ["B", 0.1966, 0.9941, 0.512], ["O", 0.3391, 0.2374, 0.4379], ["B", 0.7393, 0.4898, 0.7442], ["O", 0.4927, 0.559, 0.79], ["N", 0.6715, 0.5584, 0.7239], ["Sr", 0.3883, 0.0524, 0.4708], ["Sr", 0.0067, 0.9295, 0.6601], ["N", 0.9836, 0.0028, 0.446], ["B", 0.2948, 0.2534, 0.7104], ["N", 0.6817, 0.6816, 0.6275], ["O", 0.4796, 0.7737, 0.9591], ["Sr", 0.0197, 0.9763, 0.9154], ["O", 0.235, 0.0619, 0.7755], ["Sr", 0.8558, 0.6521, 0.7095], ["B", 0.0551, 0.3504, 0.8856], ["O", 0.8096, 0.5983, 0.5078], ["O", 0.0755, 0.6747, 0.9652], ["Sr", 0.9903, 0.795, 0.4395], ["O", 0.2751, 0.5249, 0.9508], ["Sr", 0.1287, 0.144, 0.5988], ["B", 0.2436, 0.6525, 0.829], ["N", 0.7566, 0.2358, 0.435], ["O", 0.4955, 0.4571, 0.4395], ["O", 0.5881, 0.2735, 0.7158], ["B", 0.6455, 0.1448, 0.5004], ["Sr", 0.0855, 0.3922, 0.5488], ["O", 0.5474, 0.0528, 0.429], ["Sr", 0.6145, 0.4223, 0.8299], ["O", 0.7433, 0.103, 0.5012], ["Sr", 0.0912, 0.1433, 0.8169], ["Sr", 0.6812, 0.229, 0.7686], ["B", 0.2477, 0.0427, 0.8655], ["Sr", 0.4784, 0.972, 0.9533], ["N", 0.7485, 0.4299, 0.9599], ["O", 0.5591, 0.2395, 0.8153], ["N", 0.3419, 0.0918, 0.8614], ["Sr", 0.9138, 0.2074, 0.4725], ["O", 0.0737, 0.7636, 0.6402], ["N", 0.1333, 0.5611, 0.4255], ["N", 0.6521, 0.5199, 0.5881], ["O", 0.9602, 0.7184, 0.4976], ["N", 0.6094, 0.8622, 0.5444], ["B", 0.842, 0.3737, 0.9658], ["O", 0.2443, 0.3191, 0.8098], ["B", 0.8564, 0.9704, 0.5879], ["N", 0.3426, 0.532, 0.5845], ["N", 0.6093, 0.651, 0.4235], ["Sr", 0.8237, 0.4578, 0.5549], ["O", 0.5674, 0.0435, 0.5728], ["O", 0.4112, 0.5203, 0.6911], ["B", 0.0935, 0.0478, 0.4508], ["Sr", 0.4878, 0.2261, 0.5592], ["Sr", 0.1932, 0.7099, 0.686], ["O", 0.7485, 0.5529, 0.8619], ["O", 0.5371, 0.8283, 0.7207], ["N", 0.3957, 0.3227, 0.9767], ["O", 0.1639, 0.0363, 0.4791], ["Sr", 0.8248, 0.4193, 0.8981], ["N", 0.281, 0.9601, 0.9471], ["O", 0.3686, 0.7516, 0.6563], ["Sr", 0.6183, 0.7117, 0.7664], ["Sr", 0.0896, 0.4768, 0.9507], ["B", 0.5419, 0.8229, 0.5167], ["Sr", 0.0181, 0.393, 0.7122], ["O", 0.9623, 0.825, 0.9585], ["Sr", 0.8141, 0.1774, 0.562], ["Sr", 0.8254, 0.852, 0.8087], ["O", 0.268, 0.5937, 0.4704], ["O", 0.4553, 0.8774, 0.5016], ["N", 0.9382, 0.3272, 0.9624], ["Sr", 0.0223, 0.5759, 0.6262], ["O", 0.6903, 0.7125, 0.8302], ["O", 0.1617, 0.8976, 0.525], ["O", 0.4806, 0.8632, 0.6196], ["Sr", 0.0452, 0.6478, 0.8633], ["Sr", 0.3013, 0.3978, 0.8687], ["O", 0.0135, 0.4571, 0.8889], ["O", 0.9286, 0.2894, 0.5285], ["O", 0.5608, 0.3763, 0.6225], ["N", 0.0915, 0.1128, 0.966], ["O", 0.1945, 0.2745, 0.7054], ["B", 0.1987, 0.6384, 0.444], ["B", 0.895, 0.2716, 0.8522], ["Sr", 0.3857, 0.1659, 0.7953], ["O", 0.7524, 0.8498, 0.6606], ["N", 0.7506, 0.9705, 0.5785], ["Sr", 0.6156, 0.0133, 0.6343], ["Sr", 0.4234, 0.7389, 0.4556], ["O", 0.8343, 0.5613, 0.6112], ["O", 0.3139, 0.7249, 0.5667], ["O", 0.7026, 0.4277, 0.7738], ["O", 0.9406, 0.0849, 0.6936], ["B", 0.9219, 0.619, 0.5098], ["N", 0.8326, 0.9639, 0.8742], ["B", 0.9522, 0.296, 0.6346], ["O", 0.149, 0.0097, 0.8633], ["O", 0.1519, 0.3269, 0.9016], ["O", 0.5166, 0.0378, 0.8881], ["Sr", 0.543, 0.8363, 0.8586]]}, "definitions": "The barrier for holes is the channel's valence edge less the insulator's, and that for electrons is the insulator's conduction edge less the channel's. By our own rule, the glass's valence edge passes over one filled level for every 20 anions, which in oxides usually puts it 0.2 to 0.7 eV under the highest, and with nitrogen can put it further. Its conduction edge passes over up to as many empty levels that are spread over fewer than ten atoms.", "run_times": ["r²SCAN and HSE06 on the channel's crystal in our DFT code (8 atoms): 64 s on 16 vCPUs (AMD EPYC).", "melt, quench and vibrations of the glass with PET-MAD, 6 runs (117 atoms): 957 to 3,078 s each on 4 vCPUs (AMD EPYC, Intel Xeon).", "r²SCAN relaxation of the glass in our DFT code, 6 runs (117 atoms): 251 to 1,300 s each on 16 vCPUs (AMD EPYC, Intel Xeon).", "levels of the glass in our DFT code, once with HSE06 and twice with dielectric-dependent PBE0, 6 runs (117 atoms): 230 to 487 s each on 16 vCPUs (AMD EPYC, Intel Xeon).", "melt and quench of the insulator on the channel with PET-MAD, 10 runs (272 atoms): 615 to 1,948 s each on 16 vCPUs (AMD EPYC, Intel Xeon).", "r²SCAN relaxation of the stack in our DFT code, 10 runs (272 atoms): 519 to 1,166 s each on 16 vCPUs (AMD EPYC, Intel Xeon)."]}